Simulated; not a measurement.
{"formula": "RbGaCr2O8", "space_group": "C2/m", "property": "point defect", "of": {"defect": "Ba on Rb's site"}, "method": {"name": "HSE06 supercell at one k-point, with the atoms held where r²SCAN left them after a search in PBEsol, and corrected for its size", "program": "VASP 6.6.1, with our DFT code for the band gap and the permittivities, and pydefect 0.10.1 for the correction"}, "notes": ["Charges from +1 to −1 were calculated, in a supercell of 48 atoms whose images lie 9.7 Å apart. There, at one mean-value k-point, away from Γ, VASP relaxed ten defect structures with PBEsol, and then, with r²SCAN, the best at each charge that the defect held. A relaxation stops, often at its first step in the second functional, once it is predicted to gain under 4 meV more in the first or 8 meV in the second, and that gain is counted. One that runs out of steps may have up to 50 meV left. The size correction (after Kumagai and Oba) uses a static permittivity of 5.4 to 9.1 by axis.", "Only the nearest neighbours are listed, so longer bonds may be left out.", "In such a compound of Cr, HSE06's gap may be too wide as well as too narrow, and the levels' depths err with it.", "The remaining notes are on the crystal's structure and ground state.", "In a chromate or an alkali metal's vanadate, the gap in r²SCAN can be too wide, as four were by 15 to 23% in our tests."], "caution": "Some of these results are doubtful; see the notes after them.", "values": {"host_band_gap_eV": 3.76, "stable_charges": [1, 0], "further_charges_may_be_stable": true, "transition_levels": [{"charges": "+1/0", "above_valence_band_eV": 2.82, "below_conduction_band_eV": 0.94}]}, "structure": {"cell": {"a": 8.59, "b": 5.442, "c": 8.035, "beta": 95.94}, "sites": [["Rb", "2a", 0, 0, 0], ["Ga", "2c", 0, 0, 0.5], ["Cr", "4i", 0.3771, 0, 0.695], ["O", "4i", 0.2278, 0, 0.5518], ["O", "4i", 0.3231, 0, 0.8794], ["O", "8j", 0.0159, 0.2491, 0.327]], "relaxed_in": "r²SCAN", "starting_structure": "a calculated one from the Materials Cloud three-dimensional crystals database, as copied in the data set Massive Atomic Diversity"}, "ground_state": {"method": "r²SCAN", "program": "our DFT code", "energy_above_hull_meV_per_atom": 0, "magnetic_order": "none"}, "notes_on_the_results": {"notes": ["VASP then ran HSE06 on two of the defect's structures and on the perfect cell, with the atoms held. Those are the states that were stable in r²SCAN or might become so, and the hybrid hasn't tested any other charge. The valence-band top is the perfect cell's highest level, moved by r²SCAN's step from its k-point to the true top, and the gap of 3.8 eV is HSE06's by our DFT code.", "As the Fermi level rises through the gap, the defect's charge goes from +1 to 0. (+1/0) lies 2.82 eV above the valence-band top and 0.94 eV below the conduction-band bottom. No negative state was found to be stable in the gap (but no starting structure put a second electron into the first one's distortion).", "Counting from the valence-band top, the study from r²SCAN's energies, in the same gap, has (+1/0) at 2.57 eV. That study's energy at a charge of 0 isn't plain r²SCAN's, whose self-interaction tends to spread a carrier. The trapped electron's energy is taken from its orbital, as calculated in the same structure without that carrier.", "At a charge of +1, it has 10 O at 2.87 to 3.06 Å, where Rb had 10 O at 2.95 to 3.22 Å. At a charge of 0, with one unpaired electron and 79% of the atoms' spin on one Cr, it has 10 O at 2.74 to 3.10 Å, where Rb had 10 O at 2.95 to 3.22 Å.", "At a charge of 0, HSE06 leaves a force of 1.0 eV/Å, net of any in the perfect cell, on an atom, so that state might gain up to some tenths of an eV by relaxing. With self-interaction taken out, the study in r²SCAN traps an electron 1.19 eV from the conduction-band bottom, at a charge of 0. Methods can differ by half an eV or more on such a carrier, even on one structure.", "At a charge of −1 the extra electrons spread widely from each of the search's usual starting structures that settled in PBEsol, whose conduction band lies too low. So four distorted starting structures were relaxed again at a k-point where that band lies 0.13 eV higher. None gave a settled structure with those electrons localised in the gap. A DX centre isn't ruled out."], "on_the_method": {"known_error": "Twenty donors' levels were 0.13 eV from measured ones on average, but the eight deeper than 0.1 eV were 0.3 off and the worst 1.2."}}, "run_times": {"this_property": ["Our DFT code, r²SCAN single point (12 atoms, 48 k-points): 9 s on 4 vCPUs (Intel Xeon).", "Our DFT code, HSE06 single point with band energies (12 atoms, 63 k-points, bands at 5 k-points): 86 s on 16 vCPUs (AMD EPYC).", "Our DFT code, r²SCAN single point with band energies (12 atoms, 108 k-points, bands at 4 k-points): 12 s on 4 vCPUs (Intel Xeon).", "Our DFT code, r²SCAN DFPT Γ-point phonons, permittivity and Born charges with their ground state (12 atoms, 96 k-points, further k-points of its own for the field's response): 29 s on 16 vCPUs (AMD EPYC).", "pydefect, finite-size charge corrections, 15 runs: 2 s each on 4 vCPUs, summing to 30 s.", "Its runs, timed or not, include those on the perfect crystal, and the semilocal search for the defect's structures."]}}